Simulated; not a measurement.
{"material": "amorphous Si₃₅Al₂₈B₂₀Mg₁₇ oxide", "nominal_atomic_percent": {"Al": 10.81, "B": 7.72, "Mg": 6.56, "O": 61.39, "Si": 13.51}, "how_its_cells_were_made": "The learned potential PET-MAD-S 1.6 cooled 6 melts of about 98 atoms (starting temperature 3900 to 4400 K) at 110 to 120 K/ps, with its pressure corrected to DFT's, to 45% of their starting temperature, and then to 300 K in a few ps. VASP, in r²SCAN+rVV10 without spin, then relaxed each glass's atoms and volume at 0 K. Springs kept the hot anions from pairing. So fast a quench leaves more disorder than a real glass has, and the composition may really crystallise or unmix.", "cell": "Number 4 of 6. One cell's values scatter about the glass's.", "atoms_in_the_cell": {"Al": 10, "B": 8, "Mg": 6, "O": 59, "Si": 13}, "structure": {"method": "A learned potential's quench, last relaxed in r²SCAN+rVV10 by our DFT code.", "cubic_cell_side_angstrom": 10.765, "positions_angstrom": {"Al": [[10.12, 2.57, 3.14], [2.87, 3.4, 7.39], [7.49, 8.36, 3.33], [2.2, 8.59, 2.86], [3.18, 10.71, 0.98], [6.2, 0.01, 0.12], [4.94, 8.15, 1.32], [3.47, 6.0, 5.87], [5.61, 4.89, 7.8], [10.12, 9.83, 6.82]], "B": [[4.28, 7.85, 7.7], [4.59, 1.63, 9.07], [3.53, 5.99, 9.28], [8.41, 4.12, 2.91], [8.07, 3.17, 8.13], [7.36, 9.74, 5.8], [7.74, 6.48, 7.09], [8.88, 6.55, 4.92]], "Mg": [[6.08, 5.5, 10.72], [10.06, 4.08, 5.75], [7.89, 2.66, 0.33], [6.55, 7.87, 9.35], [9.84, 1.55, 8.21], [5.0, 8.02, 4.51]], "O": [[0.23, 2.48, 4.84], [8.84, 6.87, 7.8], [2.43, 0.92, 10.48], [5.41, 7.27, 10.73], [6.83, 3.72, 7.94], [8.37, 2.39, 9.25], [0.14, 0.67, 6.74], [3.55, 2.68, 9.03], [2.0, 9.67, 1.59], [3.5, 7.17, 8.58], [3.4, 7.42, 2.03], [6.5, 6.44, 7.7], [9.52, 0.96, 2.81], [7.24, 4.84, 2.93], [8.19, 9.47, 2.26], [6.36, 3.75, 0.68], [1.82, 6.3, 5.94], [6.57, 10.45, 6.7], [7.82, 6.19, 10.08], [3.08, 3.01, 3.53], [7.39, 0.87, 1.1], [9.59, 8.11, 9.95], [10.45, 5.56, 9.47], [3.95, 1.04, 2.06], [9.18, 3.94, 4.02], [8.69, 9.78, 5.87], [9.58, 10.56, 0.34], [9.12, 3.23, 7.24], [0.75, 2.94, 2.18], [3.8, 10.02, 6.32], [1.05, 3.22, 9.88], [6.71, 8.99, 4.86], [8.69, 7.21, 3.8], [4.43, 0.98, 4.59], [1.82, 0.27, 4.73], [5.33, 1.35, 10.13], [2.2, 5.18, 2.56], [4.66, 5.2, 9.28], [2.35, 5.55, 9.83], [9.56, 10.28, 8.49], [5.03, 8.95, 8.19], [4.38, 7.44, 6.42], [5.63, 2.82, 3.14], [1.08, 7.8, 3.89], [4.08, 6.17, 4.25], [0.34, 8.49, 6.38], [4.8, 9.81, 0.67], [2.34, 2.11, 6.44], [4.7, 0.98, 7.9], [7.81, 6.2, 5.76], [4.81, 5.18, 1.97], [10.16, 6.18, 5.36], [1.42, 4.35, 7.69], [3.52, 9.24, 3.93], [2.98, 3.32, 0.87], [4.12, 4.57, 6.78], [7.35, 9.63, 9.94], [5.92, 7.89, 2.73], [8.87, 3.39, 1.86]], "Si": [[3.6, 5.95, 2.72], [9.2, 6.62, 9.41], [9.03, 9.64, 9.89], [2.44, 2.5, 10.37], [6.0, 4.08, 2.21], [2.17, 3.57, 2.29], [4.28, 1.94, 3.29], [1.12, 1.42, 5.66], [5.07, 10.33, 7.25], [1.05, 4.75, 9.21], [3.36, 10.55, 4.86], [0.69, 7.28, 5.36], [8.73, 0.09, 1.74]]}}, "density": {"method": "The volume that VASP's r²SCAN+rVV10 gave after the learned potential's quench.", "known_error": "It was 4% from the measured density (root mean square) in 45 oxide glasses and dense films.", "g_per_cm3": 2.41}, "thermal_conductivity": {"method": "Calculated by the harmonic theory of Allen and Feldman, in r²SCAN+rVV10 without spin, by our plane-wave PAW DFT code. That relaxed the cell's atoms again at its volume, to 0.003 eV/Å, and found its force constants by perturbation theory, at 500 eV and Γ. They were interpolated to 4×4×4 wavevectors, with the long-ranged forces of the Born charges. A mode's diffusivity sums its couplings to the others by the heat flux, and we gave that sum's delta function a Gaussian's standard deviation of 1.6 meV, which is four spacings of the lower half of the modes. The modes have Bose–Einstein statistics, and the structure is frozen at every temperature. Anharmonicity, the long free paths of sound waves, any electrons' heat and a film's interfaces are left out.", "known_error": "It usually reads low, and it failed its check on films. For about 55 bulk oxide glasses at room temperature, it gave a median 0.8 of the measured value, and 0.65 to 1.1 for eight in ten. About a quarter of those were measured as diffusivities, which we multiplied by our own heat capacities. For 19 oxide and nitride films the median was 0.8 too, but that range was 0.5 to 1.6, and it predicted the changes between one laboratory's films no better than assuming none. In–Zn and In–Ga–Zn oxides read 0.45 to 0.75, and no oxide of Hf or Zr could be checked. Other temperatures are nearly unchecked, and the cold values can be much lower still, as Si₃N₄'s was at 100 K.", "at_300_k_w_per_m_k": 0.915, "along_x_y_and_z_at_300_k_w_per_m_k": [0.962, 0.934, 0.85], "by_temperature_w_per_m_k": {"100 K": 0.438, "150 K": 0.623, "200 K": 0.754, "250 K": 0.847, "300 K": 0.915, "400 K": 1.01, "500 K": 1.06, "600 K": 1.1}}, "dielectric_response": {"method": "Perturbation theory in r²SCAN+rVV10 by our DFT code, on a shifted 2×2×2 mesh, with the ions' part from the harmonic modes at Γ. One soft mode can dominate that part in a cell.", "known_error": "These weren't themselves checked against measurements. In 356 oxide cells both constants were a median 2% above those of a method in VASP, whose static constant erred by about 25% against measured oxides. That one was 1.6 to 1.8 times too high for five of nine films with much La or Zr, and only 0.4 to 0.6 of the four highest measured constants, those of Nb₂O₅, SrTa₂O₆, LaLuO₃ and a bismuth borate.", "electronic_dielectric_constant": 2.34, "static_dielectric_constant": 5.09, "mean_born_charges_e": {"Al": 2.67, "B": 2.13, "Mg": 2.0, "O": -1.63, "Si": 3.13}}, "run_times": ["r²SCAN+rVV10 relaxation, perturbation theory with a field and Allen–Feldman sums in our DFT code (96 atoms): 322 s on 16 vCPUs (AMD EPYC)."]}